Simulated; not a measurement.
{"formula": "Zr5Fe2Sb", "space_group": "I4/mcm", "property": "altermagnetism and spin splitting", "method": {"name": "r²SCAN", "program": "dft", "known_error": "Its classing of a given order agreed with a second analysis for all 137 antiferromagnets in our tests, so it is as sure as the calculated order and structure."}, "notes": ["The values leave out spin–orbit coupling.", "The remaining notes are on the crystal's structure and ground state.", "r²SCAN puts the magnetic metals Cr, Fe and Co too low in energy beside many of their compounds, so one that has been made can seem unstable, most of all where that element is among its competing phases.", "r²SCAN can give a metal moments that are too large, or that the real one lacks, and can choose the wrong order."], "caution": "The crystal's structure or ground state is in some doubt; see the notes after the results.", "values": {"is_altermagnet": false, "largest_spin_moment_within_a_sphere_μB": 2.34, "best_other_order_less_best_altermagnet_meV_per_magnetic_atom": -133}, "structure": {"cell": {"a": 7.046, "c": 13.092}, "sites": [["Zr", "4c", 0, 0, 0], ["Zr", "16l", 0.1562, 0.6562, 0.1398], ["Fe", "8h", 0.362, 0.862, 0], ["Sb", "4a", 0, 0, 0.25]], "relaxed_in": "r²SCAN", "starting_structure": "a calculated one from the Alexandria database"}, "ground_state": {"method": "r²SCAN", "program": "dft", "energy_above_hull_meV_per_atom": 127, "magnetic_order": "antiferromagnetic"}, "notes_on_the_results": {"notes": ["In the calculated order, spins are opposed in all of the Fe–Fe pairs at 2.75 Å and in half at 3.86 Å. The real crystal's pattern can be another.", "It isn't an altermagnet, since a translation takes one spin's atoms to the other's, which makes the two spins' bands the same at every k-point. Of the orders that were searched, the best altermagnet lies 133 meV per Fe higher. That compares the best order of each sort on the structure and k-points of the search's rougher runs, and so leaves out what each gains by relaxing.", "The remaining notes are on the crystal's structure and ground state.", "In its magnetic order, a distortion shifts atoms by up to 0.03 Å, which is averaged out in the structure that is given."]}}